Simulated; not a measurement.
{"formula": "Rb3CeF7", "space_group": "Cm", "property": "effective masses", "method": {"name": "r²SCAN without spin–orbit coupling or phonons, as the bare bands' conductivity masses, averaged over each edge's carriers at 300 K", "program": "The DFT code and BoltzTraP2 26.3.1"}, "notes": ["A carrier's mass is the harmonic mean over directions.", "The distance to the next band is the least at one k-point, among the states within 0.1 eV of the edge.", "A density-of-states mass gives the effective density of states at 300 K, and can lie under the conductivity mass where a band isn't parabolic.", "Values are capped at 50 mₑ. A heavier mass is only rough, and the interpolation's noise can make it far too light.", "Coordinates of k are in the reciprocal axes of the conventional cell.", "The remaining notes are on the crystal's structure and ground state.", "The gap of a halide in r²SCAN is typically 25 to 35% too narrow, by our tests."], "caution": "Some of these results are doubtful; see the notes after them.", "values": {"electron_mass_mₑ": "over 50", "electron_masses_by_direction_mₑ": {"at 15° from the normal to the bc plane": "over 50", "along b": "over 50", "at 15° from c": "over 50"}, "electron_density_of_states_mass_mₑ": 46, "effective_density_of_conduction_states_at_300_K_per_cm3": 7.9e+21, "conduction_bottom_at": "zone-boundary point k = (0, 1, 0)", "distance_to_the_next_conduction_band_eV": 0.11, "hole_mass_mₑ": 26, "hole_masses_by_direction_mₑ": {"along b": 19, "at 5° from a": 20, "at 5° from the normal to the ab plane": "over 50"}, "hole_density_of_states_mass_mₑ": 21, "effective_density_of_valence_states_at_300_K_per_cm3": 2.4e+21, "valence_top_at": "zone-boundary point k = (0, 0, 0.5)", "distance_to_the_next_valence_band_eV": 0.0}, "structure": {"cell": {"a": 9.018, "b": 8.588, "c": 7.345, "beta": 124.54}, "sites": [["Rb", "2a", 0, 0, 0], ["Rb", "4b", 0.0035, 0.2648, 0.5138], ["Ce", "2a", 0.4556, 0, 0.9792], ["F", "2a", 0.1523, 0, 0.7618], ["F", "2a", 0.366, 0, 0.2068], ["F", "2a", 0.6357, 0, 0.8621], ["F", "4b", 0.1308, 0.3197, 0.2251], ["F", "4b", 0.3726, 0.2152, 0.7746]], "relaxed_in": "r²SCAN", "starting_structure": "a calculated one from the Alexandria database"}, "ground_state": {"method": "r²SCAN", "program": "dft", "energy_above_hull_meV_per_atom": 6, "magnetic_order": "none"}, "notes_on_the_results": {"notes": ["The conduction band comes within 0.02 eV of its bottom at the zone-boundary point k = (0, 0, 0.5) too.", "Electrons, whose edge lies at the zone-boundary point k = (0, 1, 0): 6100 mₑ at 15° from the normal to the bc plane, 14000 along b and 15000 at 15° from c, with a harmonic mean of 9900. Their band comes within 0.02 eV of that edge at the zone-boundary point k = (0, 0, 0.5), where the gap counts as direct. Their density-of-states mass, with all bands and valleys, is 46.5 mₑ. At the edge's own wavevector, the next band lies 0.11 eV higher. Among the states within 0.1 eV of the edge, that vertical distance is no smaller.", "Holes, whose edge lies at the zone-boundary point k = (0, 0, 0.5): 18.6 mₑ along b, 20.5 at 5° from a and 68 at 5° from the normal to the ab plane, with a harmonic mean of 25.6. Their density-of-states mass, with all bands and valleys, is 20.8 mₑ. At the edge's own wavevector, the next band lies 0.09 eV lower. Among the states within 0.1 eV of the edge, that vertical distance falls to zero.", "The conduction band may be cerium's 4f, which r²SCAN misplaces."], "on_the_method": {"known_error": "We have no test on bands as narrow as its electrons' and holes', whose masses depend strongly on the functional, and whose real carriers often hop as small polarons."}}, "run_times": {"this_property": ["r²SCAN single point with band energies, 2 runs (11 atoms, 36 k-points): 5 s (bands at 1 k-point) and 31 s (bands at 72 k-points) on 4 vCPUs.", "r²SCAN single point with band energies, 3 runs (11 atoms, 36 k-points): from 7 s (bands at 127 k-points) to 13 s (bands at 320 k-points) on 16 vCPUs (AMD EPYC), summing to 33 s.", "BoltzTraP2, band interpolation and Boltzmann transport (11 atoms, 15 bands, 163 irreducible k-points): 9 s on 4 vCPUs (AMD EPYC).", "Together these used 12 vCPU-minutes."]}}